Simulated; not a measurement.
{"formula": "Ta2WSi6", "space_group": "C222", "property": "relaxed structure and formation energy", "method": {"name": "r²SCAN", "program": "dft", "known_error": "On alloys and other crystals with few anions or none in our tests, it missed measured formation enthalpies by 0.05 eV per atom and volumes by 1.5% on average. Its competing phases and elements may have used any of our builds. Put on one zero, their energies agreed within 0.13 meV per atom in nine of ten, but about one magnetic run in fifty ended in another state."}, "notes": ["A learned potential took the relaxation's first steps, and DFT finished it. No distortion of lower symmetry was looked for, except any that an order of spins or orbitals brings, so the crystal may be unstable against one.", "The values with spin–orbit coupling rest on a further run, with no atom moved. All the others leave it out.", "The hull is built from a list of measured and predicted phases of these elements, in the same method. Most of those were relaxed by a learned potential and then loosely by DFT, which in a few left the potential's cell as it was.", "In our tests the cohesive energies of 22 transition metals missed by 0.4 eV per atom on average, and a compound carries its elements' errors in proportion.", "The states at the Fermi level are averaged over about 0.1 eV.", "A label such as Si1 counts that element's sites, in the structure's order.", "The formation energy is relative to bcc Ta, bcc W and diamond Si.", "Our list of phases has no other structure of this formula, so none was compared."], "values": {"formation_energy_eV_per_atom": -0.381, "energy_above_hull_meV_per_atom": 30, "cohesive_energy_eV_per_atom": 6.15, "band_gap_eV": 0.0, "states_at_fermi_level_per_eV_per_atom": 0.25, "unenhanced_sommerfeld_coefficient_mJ_per_K2_per_mol_of_atoms": 0.6, "density_g_per_cm3": 9.39, "volume_Å3_per_atom": 14.04, "magnetic_order": "none", "formation_energy_with_spin_orbit_eV_per_atom": -0.371, "band_gap_with_spin_orbit_eV": 0.0, "states_at_fermi_level_with_spin_orbit_per_eV_per_atom": 0.25, "dimensions_of_bonding": 3, "is_polar": false, "nearest_neighbours_Å": {"Si–Si": 2.53, "W–Si": 2.57, "Ta–Si": 2.59}, "neighbours": {"Ta": "10 Si at 2.59 to 2.79 Å, 2 Ta at 3.20 Å and 2 W at 3.22 Å", "W": "10 Si (4 at 2.57, 4 at 2.70 and 2 at 2.80 Å) and 4 Ta at 3.22 Å", "Si1": "5 Si (2 at 2.53, 1 at 2.64 and 2 at 2.78 Å), 2 Ta at 2.59 Å and 3 W (2 at 2.70 and 1 at 2.80 Å)", "Si2": "5 Si at 2.53 to 2.83 Å, 1 W at 2.57 Å and 4 Ta (1 at 2.60, 2 at 2.70 and 1 at 2.79 Å)"}, "lowest_mixture_of_other_formulas": [{"formula": "TaSi2", "space_group": "P6_422", "share_of_atoms": 0.667, "formation_energy_eV_per_atom": -0.46, "structure_is_from": "the Materials Project"}, {"formula": "WSi2", "space_group": "I4/mmm", "share_of_atoms": 0.333, "formation_energy_eV_per_atom": -0.312, "structure_is_from": "the Materials Project"}], "energy_above_that_mixture_meV_per_atom": 30}, "structure": {"cell": {"a": 4.706, "b": 8.234, "c": 6.522}, "sites": [["Ta", "4k", 0.25, 0.25, 0.6657], ["W", "2a", 0, 0, 0], ["Si", "4g", 0, 0.3399, 0], ["Si", "8l", 0.2398, 0.4217, 0.3317]], "relaxed_in": "r²SCAN", "before_relaxation": {"source": "a calculated one, made by putting other elements into a structure from the Materials Project or the Crystallography Open Database and relaxing it with the learned potential PET-OMat", "space_group": "C222", "cell": {"a": 4.744, "b": 8.27, "c": 6.574}, "sites": [["Ta", "4k", 0.25, 0.25, 0.6658], ["W", "2a", 0, 0, 0], ["Si", "4g", 0, 0.3383, 0], ["Si", "8l", 0.2397, 0.4214, 0.3314]]}}, "notes_on_the_results": {"notes": ["The relaxed crystal is itself among the listed phases, one from Alexandria.", "No lower state came from starting with parallel or opposed spins.", "Its electrons could fill whole bands, but these overlap the next by at least 0.79 eV."]}, "run_times": {"relaxation_and_ground_state": ["r²SCAN single point, 8 runs (9 atoms): from 9 s (288 k-points, light settings) to 21 s (756 k-points) on 4 vCPUs (AMD EPYC), summing to 1.8 min.", "r²SCAN single point, 4 runs (18 atoms, spin-polarised, light settings): from 11 s (120 k-points) to 17 s (144 k-points) on 16 vCPUs (AMD EPYC), summing to 58 s.", "r²SCAN relaxation (9 atoms, 320 k-points, 6 steps): 9 s on 16 vCPUs (AMD EPYC).", "r²SCAN single point with band energies (9 atoms, 400 k-points, bands at 301 k-points): 12 s on 16 vCPUs (AMD EPYC).", "r²SCAN single point with density of states (9 atoms, 180 k-points, 1,440-point k-mesh for the density of states): 8 s on 16 vCPUs (AMD EPYC).", "r²SCAN+SOC single point with density of states (9 atoms, 180 k-points, 1,440-point k-mesh for the density of states): 29 s on 16 vCPUs (AMD EPYC).", "Together these used 38 vCPU-minutes."]}}